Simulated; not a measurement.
{"material": "Co(0001) on LiGaO₂(010) (β-NaFeO₂ structure)", "family": "metal films on oxides and halides", "design": {"metal": "Co(0001)", "substrate": "LiGaO2(010)"}, "interface": "Co(0001) on LiGaO₂(010) (β-NaFeO₂ structure)", "metal_structure": "hcp", "model": "A clean film on a clean face, at 0 K. It is strained to a common cell with at least six of its atoms to a layer, and never to a smaller one or a multiple of that, even where the two lattices match, so it usually meets the face at many different sites. The work of adhesion is the work to part them, or twice the metal's surface energy if that is less. The contact angle follows from it by the Young–Dupré equation.", "method": "r²SCAN+rVV10 with PAW at 450 eV, in the DFT code. The learned potential PET-MAD searched for the face's reconstruction and the film's placing, and DFT relaxed the lowest that it found, with the ceramic's lower half held and the film's outer layers rigid. There is no dipole correction. Each material's crystal and surface energy, and an insulator's band edges, were calculated once beforehand, and aren't among this design's timed runs.", "check_against_measurements": {"summary": "The work of adhesion was compared with published wetting, mostly read at second hand (Harding 1970, Ogino 1973, Li 1992, Gladkikh 2015, and others). Nearly all is of liquid drops, whose works were divided by 0.78, the median ratio of the liquids' measured tensions to the calculated surface energies. On 46 pairs, changes were 0.73 J/m² off, against 0.84 for predicting none, but changes of substrate alone were no better than predicting none, and Fe, Co and Ni on silica came out about 1 J/m² too low. So the least change is supported only for a change of metal. A single contact angle, fitted to all pairs, does better, at 0.60. Pairs that reacted in the laboratory were left out, though some are allowed here, such as Ti on MgO. The angle was not scored, and the height and the barrier are unchecked. Three pairs that were found later, on Y₂O₃ and BaTiO₃, were missed by 0.4 to 0.6 J/m², and leave those figures nearly as they are. Only 16 of the listed crystals were compared, so the rest are unchecked, as are films of Sb, Bi and compounds.", "properties": {"work of adhesion": {"bar": "missed, with an error in a change of 0.73 J/m² where at most 0.45 was allowed, and 73% of signs right where 80% were needed", "least_change_taken_as_resolved": "0.8 J/m²"}}, "failed": {"a work of adhesion's change between two substrates": "an error in a change of 0.68 J/m², against a bar of 0.45 and 0.60 for predicting no change"}}, "warnings": ["The pair was screened for reactions by a potential with no spin, which can miss this metal's."], "work_of_adhesion_J_per_m2": 1.6, "work_to_part_J_per_m2": 1.6, "work_to_part_before_sides_relax_J_per_m2": 3.24, "work_to_part_by_PET_MAD_J_per_m2": 1.86, "given_back_as_sides_relax_J_per_m2": {"film": 0.22, "ceramic": 1.42}, "contact_angle_degrees": 112, "metal_surface_energy_J_per_m2": 2.55, "ceramic_surface_energy_mean_of_both_faces_J_per_m2": 1.57, "first_layer_above_highest_ceramic_atom_angstrom": 1.44, "first_layer_to_nearest_ceramic_atom": {"Co–O": {"least_angstrom": 1.9, "mean_angstrom": 2.53, "film_atoms": 10, "film_atoms_near_the_least": 5, "near_means_within_angstrom": 0.35}, "Co–Ga": {"least_angstrom": 2.33, "mean_angstrom": 2.9, "film_atoms": 10, "film_atoms_near_the_least": 4, "near_means_within_angstrom": 0.35}, "Co–Li": {"least_angstrom": 2.56, "mean_angstrom": 3.12, "film_atoms": 10, "film_atoms_near_the_least": 4, "near_means_within_angstrom": 0.35}}, "in_the_top_angstrom_of_a_cell_of_the_bare_face": "2 O, 1 Li and 1 Ga", "area_angstrom2": 53.6, "film_principal_strains": [0.0694, -0.0475], "angle_as_laid_between_film_shortest_in_plane_bond_and_face_shortest_repeat_degrees": 0.0, "k_mesh": [5, 3, 1], "electron_barrier_with_HSE06_edges_eV": 1.48, "ceramic_HSE06_gap_on_its_mesh_eV": 5.12, "barrier_range_over_the_middle_atoms_eV": 0.23, "barrier_definition": "The bulk's HSE06 conduction edge, lined up on the electrostatic potential at the slab's middle atoms, less the slab's r²SCAN+rVV10 Fermi level. The range is the span of those atoms' line-ups. That span is between single sites of a thin, relaxed slab, and isn't the mean's error. In 173 test designs the innermost atoms alone moved the mean by at most about 0.25 eV.", "bulk_HSE06_and_r2SCAN_edges_seconds_on_16_CPUs": 58, "crystals": ["LiGaO₂ is indexed in Pna21, with a = 5.373 Å, b = 6.331 Å, c = 4.986 Å, as DFT relaxed it. It started from the Crystallography Open Database's entry 1526802, which PET-MAD relaxed first."], "structure_relaxed_by_PET_MAD": {"cell_angstrom": [[4.986, 0.0, 0.0], [0.0, 10.746, 0.0], [0.0, 0.0, 30.053]], "elements": ["O", "O", "Ga", "Ga", "Li", "Li", "O", "O", "O", "O", "Li", "Li", "Ga", "Ga", "O", "O", "O", "O", "Ga", "Ga", "Li", "Li", "O", "O", "O", "O", "Li", "Li", "Ga", "Ga", "O", "O", "O", "O", "Ga", "Ga", "Li", "Li", "O", "O", "O", "O", "Li", "Li", "Ga", "Ga", "O", "O", "O", "O", "Ga", "Ga", "Li", "Li", "O", "O", "O", "O", "Li", "Li", "Ga", "Ga", "O", "O", "Co", "Co", "Co", "Co", "Co", "Co", "Co", "Co", "Co", "Co", "Co", "Co", "Co", "Co", "Co", "Co", "Co", "Co", "Co", "Co", "Co", "Co", "Co", "Co", "Co", "Co", "Co", "Co", "Co", "Co", "Co", "Co", "Co", "Co", "Co", "Co", "Co", "Co", "Co", "Co"], "positions_angstrom": [[0.648, 4.988, 5.5], [0.648, 10.361, 5.5], [4.931, 3.453, 5.855], [4.931, 8.826, 5.855], [2.472, 4.929, 5.558], [2.472, 10.302, 5.558], [3.184, 3.11, 5.654], [3.184, 8.482, 5.654], [0.677, 2.325, 7.083], [0.677, 7.698, 7.083], [0.06, 0.525, 7.061], [0.06, 5.898, 7.061], [2.525, 2.236, 7.132], [2.525, 7.609, 7.132], [3.082, 0.49, 7.204], [3.082, 5.863, 7.204], [3.078, 3.174, 8.642], [3.078, 8.547, 8.642], [2.52, 4.931, 8.702], [2.52, 10.304, 8.702], [0.051, 3.132, 8.771], [0.051, 8.505, 8.771], [0.669, 5.002, 8.779], [0.669, 10.375, 8.779], [3.165, 0.38, 10.229], [3.165, 5.753, 10.229], [2.543, 2.248, 10.294], [2.543, 7.621, 10.294], [0.029, 0.447, 10.305], [0.029, 5.82, 10.305], [0.58, 2.203, 10.372], [0.58, 7.576, 10.372], [0.566, 4.897, 11.833], [0.567, 10.272, 11.831], [0.028, 3.136, 11.872], [0.036, 8.507, 11.872], [2.538, 4.952, 11.888], [2.537, 10.307, 11.871], [3.16, 3.082, 11.958], [3.17, 8.441, 11.958], [0.651, 2.321, 13.427], [0.676, 7.669, 13.398], [0.026, 0.441, 13.488], [0.043, 5.801, 13.502], [2.504, 2.257, 13.455], [2.524, 7.631, 13.472], [3.039, 0.499, 13.551], [3.054, 5.869, 13.614], [3.053, 3.18, 14.977], [3.101, 8.596, 14.962], [2.493, 4.931, 15.101], [2.514, 10.338, 15.065], [-0.001, 3.137, 15.08], [0.063, 8.414, 15.056], [0.647, 4.933, 15.216], [0.666, 10.336, 15.171], [3.246, 0.535, 16.507], [3.17, 5.758, 16.623], [2.579, 2.281, 16.531], [2.525, 7.604, 16.474], [4.972, -0.179, 16.846], [5.069, 5.755, 16.792], [0.727, 2.478, 17.412], [0.664, 7.527, 16.655], [5.728, 1.077, 18.677], [3.213, 0.908, 18.615], [1.872, 3.159, 18.7], [4.413, 3.169, 18.612], [3.041, 5.272, 18.597], [0.891, 7.613, 18.545], [5.562, 5.319, 18.99], [3.447, 7.607, 18.823], [2.152, 9.577, 18.786], [4.649, 9.603, 18.885], [1.964, 0.306, 20.622], [4.459, 0.337, 20.642], [3.112, 2.379, 20.546], [5.54, 2.449, 20.691], [4.143, 4.506, 20.613], [2.233, 6.691, 20.517], [1.794, 4.431, 20.654], [4.789, 6.798, 20.612], [3.409, 8.875, 20.698], [0.988, 8.85, 20.659], [5.71, 1.02, 22.549], [3.217, 1.02, 22.549], [1.721, 3.169, 22.549], [4.214, 3.169, 22.549], [2.718, 5.319, 22.549], [1.222, 7.468, 22.549], [5.211, 5.319, 22.549], [3.715, 7.468, 22.549], [2.219, 9.617, 22.549], [4.713, 9.617, 22.549], [2.053, 0.304, 24.552], [4.546, 0.304, 24.552], [3.05, 2.453, 24.552], [5.544, 2.453, 24.552], [4.048, 4.602, 24.552], [2.552, 6.751, 24.552], [1.555, 4.602, 24.552], [5.045, 6.751, 24.552], [3.549, 8.901, 24.552], [1.056, 8.901, 24.552]]}, "structure_relaxed_by_DFT": {"cell_angstrom": [[4.986, 0.0, 0.0], [0.0, 10.746, 0.0], [0.0, 0.0, 30.053]], "elements": ["O", "O", "Ga", "Ga", "Li", "Li", "O", "O", "O", "O", "Li", "Li", "Ga", "Ga", "O", "O", "O", "O", "Ga", "Ga", "Li", "Li", "O", "O", "O", "O", "Li", "Li", "Ga", "Ga", "O", "O", "O", "O", "Ga", "Ga", "Li", "Li", "O", "O", "O", "O", "Li", "Li", "Ga", "Ga", "O", "O", "O", "O", "Ga", "Ga", "Li", "Li", "O", "O", "O", "O", "Li", "Li", "Ga", "Ga", "O", "O", "Co", "Co", "Co", "Co", "Co", "Co", "Co", "Co", "Co", "Co", "Co", "Co", "Co", "Co", "Co", "Co", "Co", "Co", "Co", "Co", "Co", "Co", "Co", "Co", "Co", "Co", "Co", "Co", "Co", "Co", "Co", "Co", "Co", "Co", "Co", "Co", "Co", "Co", "Co", "Co"], "positions_angstrom": [[0.648, 4.988, 5.5], [0.648, 10.361, 5.5], [4.931, 3.453, 5.855], [4.931, 8.826, 5.855], [2.472, 4.929, 5.558], [2.472, 10.302, 5.558], [3.184, 3.11, 5.654], [3.184, 8.482, 5.654], [0.677, 2.325, 7.083], [0.677, 7.698, 7.083], [0.06, 0.525, 7.061], [0.06, 5.898, 7.061], [2.525, 2.236, 7.132], [2.525, 7.609, 7.132], [3.082, 0.49, 7.204], [3.082, 5.863, 7.204], [3.078, 3.174, 8.642], [3.078, 8.547, 8.642], [2.52, 4.931, 8.702], [2.52, 10.304, 8.702], [0.051, 3.132, 8.771], [0.051, 8.505, 8.771], [0.669, 5.002, 8.779], [0.669, 10.375, 8.779], [3.165, 0.38, 10.229], [3.165, 5.753, 10.229], [2.543, 2.248, 10.294], [2.543, 7.621, 10.294], [0.029, 0.447, 10.305], [0.029, 5.82, 10.305], [0.58, 2.203, 10.372], [0.58, 7.576, 10.372], [0.578, 4.892, 11.815], [0.578, 10.268, 11.815], [0.029, 3.135, 11.882], [0.034, 8.51, 11.873], [2.541, 4.944, 11.879], [2.54, 10.304, 11.865], [3.162, 3.081, 11.942], [3.171, 8.439, 11.928], [0.66, 2.313, 13.418], [0.686, 7.678, 13.389], [0.036, 0.444, 13.482], [0.054, 5.798, 13.492], [2.513, 2.243, 13.444], [2.534, 7.621, 13.447], [3.055, 0.49, 13.491], [3.068, 5.861, 13.542], [3.063, 3.161, 14.962], [3.137, 8.603, 14.906], [2.513, 4.917, 15.037], [2.538, 10.341, 15.023], [0.014, 3.09, 15.139], [0.101, 8.463, 15.061], [0.67, 4.907, 15.153], [0.693, 10.39, 15.169], [3.24, 0.542, 16.438], [3.208, 5.796, 16.5], [2.487, 2.238, 16.501], [2.63, 7.61, 16.388], [4.983, 0.018, 16.836], [5.09, 5.74, 16.719], [0.736, 2.385, 17.354], [0.755, 7.502, 16.59], [5.79, 1.01, 18.859], [3.256, 0.941, 18.832], [1.892, 3.211, 18.798], [4.398, 3.123, 18.628], [2.788, 5.322, 18.555], [1.1, 7.516, 18.461], [5.315, 5.308, 19.0], [3.666, 7.485, 18.962], [2.199, 9.56, 18.906], [4.723, 9.604, 18.911], [1.887, 0.193, 20.82], [4.388, 0.206, 20.809], [2.918, 2.313, 20.736], [5.364, 2.358, 20.778], [3.806, 4.477, 20.687], [2.262, 6.627, 20.68], [1.401, 4.45, 20.843], [4.804, 6.645, 20.838], [3.35, 8.799, 20.838], [0.876, 8.748, 20.786], [5.83, 1.05, 22.803], [3.336, 1.05, 22.803], [1.84, 3.2, 22.803], [4.334, 3.2, 22.803], [2.838, 5.349, 22.803], [1.342, 7.498, 22.803], [5.331, 5.349, 22.803], [3.835, 7.498, 22.803], [2.339, 9.647, 22.803], [4.832, 9.647, 22.803], [2.173, 0.334, 24.807], [4.666, 0.334, 24.807], [3.17, 2.483, 24.807], [5.663, 2.483, 24.807], [4.168, 4.632, 24.807], [2.672, 6.782, 24.807], [1.674, 4.632, 24.807], [5.165, 6.782, 24.807], [3.669, 8.931, 24.807], [1.176, 8.931, 24.807]]}, "notes_on_the_results": {"warnings": ["The ceramic's top, from which the height is taken, is at its highest O, and 0.66 Å above the bare face's. Of the atoms in its outer 1 Å, 1 of 4 O has risen by 0.66 Å, 2 of 2 Ga have risen by 0.39 to 0.51 Å and 2 of 2 Li have sunk by 0.12 to 0.24 Å. The rest have kept their heights within 0.1 Å."]}, "run_times": ["search of a film's placings with PET-MAD (104 atoms): 149 s on 16 vCPUs (AMD EPYC).", "r²SCAN+rVV10 relaxation of a slab (104 atoms): 970 s on 60 vCPUs (AMD EPYC).", "r²SCAN+rVV10 relaxation of a slab, 4 runs (40 to 64 atoms): 55 to 1,757 s each on 16 vCPUs (AMD EPYC, Intel Xeon).", "r²SCAN+rVV10 levels of a slab (104 atoms): 104 s on 60 vCPUs (Intel Xeon)."]}